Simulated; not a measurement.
{"formula": "Ca3Pt4Sn4", "space_group": "I-43m", "property": "optical response and colour of a metal", "method": {"name": "r²SCAN", "program": "dft", "known_error": "In our tests on 21 metals, its reflectance near 633 nm missed the measured one by 4 percentage points in the median, but by 19 to 28 in copper, TiN and AuAl₂, and in an earlier test by 38 in VN."}, "notes": ["The spectrum is that of independent particles, without local fields or spin–orbit coupling. The free electrons' damping isn't calculated, but taken as 0.1 eV. The transitions between bands are smeared by 0.1 eV, and their lifetimes, which would smooth peaks and dips, are left out.", "A reflectance is a flat surface's at normal incidence, and the colour is that of its mirror reflection in daylight. They and ε are means over polarisations. The film is free-standing and has that mean ε, and the sunlight is AM1.5G. The sphere is far smaller than the wavelength, and a value for a range is a mean over photon energy.", "The lowest plasmon is taken as the first energy at which ε₁ rises through zero with an ε₂ under 2, or under 5 if that zero is sharp. The strongest peak of energy loss can lie far higher. Over 8 eV ε₁ often grazes zero, so the plasmon can be many eV wide, and another zero could have counted. Its energy hasn't been tested against measurement."], "structure": {"cell": {"a": 8.145}, "sites": [["Ca", "6b", 0, 0.5, 0.5], ["Pt", "8c", 0.1418, 0.1418, 0.1418], ["Sn", "8c", 0.3191, 0.3191, 0.3191]], "relaxed_in": "r²SCAN", "starting_structure": "a guess, made by putting other elements into a known structure and scaling its cell"}, "values": {"unscreened_plasma_energy_of_free_electrons_eV": 3.19, "lowest_plasmon_eV": 11.77, "interband_onset_eV": null, "reflectance_percent": {"450 nm": 49, "550 nm": 50, "633 nm": 52, "650 nm": 52}, "permittivity_at_633_nm": {"ε1": 0.63, "ε2": 19}, "interband_ε2": {"0.5 eV": 43, "0.75 eV": 27, "1 eV": 14, "1.25 eV": 17, "1.5 eV": 29, "2 eV": 19, "3 eV": 10, "5 eV": 5.6}, "colour_CIELAB": {"L*": 76, "a*": 2, "b*": 3, "C*": 4}, "sunlight_absorbed_by_an_opaque_piece_percent": 47, "daylight_through_a_10_nm_film_percent": 29, "absorption_of_a_small_sphere_in_water_um2_per_um3": {"400 to 700 nm": 19, "700 to 1350 nm": 5.7}, "mean_interband_ε2_from_800_to_2500_nm": 23}, "ground_state": {"method": "r²SCAN", "program": "dft", "energy_above_hull_meV_per_atom": 193, "magnetic_order": "none"}, "notes_on_the_results": {"notes": ["The mean ε₁ first rises through zero at 0.99 eV, but with an ε₂ of 16 that is too damped to count as a plasmon. The lowest zero that is sharp, or has little loss, is the plasmon at 11.77 eV.", "Up to 8 eV, the mean ε₂ of the transitions between bands has a local peak of 29 at 1.5 eV. It is already over 1 at 0.3 eV, the lowest energy that is looked at, so no onset is given. A clear window, in which it stays under 1 just above the plasmon, is looked for only where the plasmon lies under 5 eV.", "The absorption of a small sphere of it in water has no strong, clear peak between 0.5 and 5 eV, but rises to 74 μm² per μm³ by 5 eV. The sphere's plasmon needs ε₁ near −3.5 and a small ε₂."]}, "run_times": {"this_property": ["r²SCAN single point with independent-particle optics (11 atoms, 6×6×6 k-mesh, 192 bands, k·p interpolation between the k-points): 92 s on 4 vCPUs (Intel Xeon)."]}}